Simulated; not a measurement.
{"formula": "SrCaRh4", "space_group": "F-43m", "property": "electric field gradients and quadrupole couplings", "method": {"name": "r²SCAN", "program": "dft", "known_error": "In our tests on 74 crystals, 83 quadrupole couplings of various elements lay typically 10% from the measured ones, and within 25% four times in five, though small ones can be far off."}, "notes": ["The gradients are for atoms at rest. Vzz is the tensor's principal value of largest size."], "caution": "Some of these results are doubtful; see the notes after them.", "structure": {"cell": {"a": 7.6}, "sites": [["Sr", "4a", 0, 0, 0], ["Ca", "4c", 0.25, 0.25, 0.25], ["Rh", "16e", 0.6247, 0.6247, 0.6247]], "relaxed_in": "r²SCAN", "starting_structure": "a calculated one from the Alexandria database"}, "values": {"sites": {"Sr": {"Vzz_1e21_V_per_m2": 0.0}, "Ca": {"Vzz_1e21_V_per_m2": 0.0}, "Rh": {"Vzz_1e21_V_per_m2": -0.8, "asymmetry": 0.0, "Vzz_axis": "along ⟨111⟩"}}}, "ground_state": {"method": "r²SCAN", "program": "dft", "energy_above_hull_meV_per_atom": 18, "magnetic_order": "none"}, "notes_on_the_results": {"notes": ["At Rh, a coarser mesh of k-points changes the gradient by 6%.", "Among the atoms of Rh, Vzz lies along 4 different directions.", "By Löwdin's projections, Rh's d orbitals hold 8.32 electrons, and dxy + dx²−y² − (dxz + dyz)/2 − dz² is +0.32, with z along the axis of Vzz. These counts move charge from anions to cations, so they compare only between sites with like neighbours, and to about 0.03 electron. A positive imbalance makes Vzz more positive, but uneven p orbitals, which aren't counted, often outweigh it."]}, "run_times": {"this_property": ["r²SCAN single point with electric field gradients, 2 runs (6 atoms): 13 s (12×12×12 k-mesh) and 19 s (15×15×15 k-mesh) on 4 vCPUs (AMD EPYC).", "r²SCAN single point (6 atoms, 9×9×9 k-mesh): 9 s on 4 vCPUs (AMD EPYC).", "Together these used 2.7 vCPU-minutes."]}}